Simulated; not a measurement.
{"formula": "CaRhF6", "space_group": "C2/m", "property": "magnetic ordering temperature, exchange couplings and magnons", "method": {"name": "r²SCAN fit to collinear orders' energies, with a classical Monte Carlo", "program": "The DFT code and UppASD 6.0.2", "known_error": "On insulators in our tests, it came within a quarter of the measured ordering temperature for 8 of 17, and was mostly too high."}, "notes": ["These values belong to the calculated collinear order, which may well not be the real one, and another order would have others.", "The couplings are from the energies of collinear orders, with the relaxed crystal held. 18 runs were made, in cells of up to 32 atoms. The k-meshes have 36 to 90 points.", "The model leaves out anisotropy, which can hold a collinear order against a small gain.", "The Curie–Weiss temperature is much rougher than an ordering temperature, and can have the wrong sign where couplings compete.", "A coupling's neighbours are the number of such pairs that an atom of its first site has, on average.", "With the same couplings, quantum spins S would have mean-field and Curie–Weiss temperatures (S + 1)/S times as large as these classical ones.", "The remaining notes are on the crystal's structure and ground state.", "r²SCAN can choose the wrong magnetic order, or give one to a crystal that really has none."], "caution": "Some of these results are doubtful; see the notes after them.", "structure": {"cell": {"a": 9.733, "b": 5.849, "c": 5.594, "beta": 125.82}, "sites": [["Ca", "2a", 0, 0, 0], ["Rh", "2d", 0, 0.5, 0.5], ["F", "4i", 0.27, 0, 0.3917], ["F", "8j", 0.0613, 0.2708, 0.7856]], "relaxed_in": "r²SCAN", "starting_structure": "a calculated one from the Alexandria database"}, "values": {"neel_temperature_K": 1.6, "mean_field_temperature_K": 4.7, "curie_weiss_temperature_K": -3.5, "model_keeps_the_order": false, "magnon_bandwidth_meV": null, "mean_spins_with_what_they_induce_μB": {"Rh": 1.0}, "chief_couplings": [{"pair": "Rh–Rh", "distance_Å": 5.59, "neighbours": 2, "spins": "opposed", "J_meV": -0.07}, {"pair": "Rh–Rh", "distance_Å": 5.63, "neighbours": 4, "spins": "half opposed", "J_meV": 0.07}, {"pair": "Rh–Rh", "distance_Å": 5.68, "neighbours": 4, "spins": "half opposed", "J_meV": 0.01}, {"pair": "Rh–Rh", "distance_Å": 5.85, "neighbours": 2, "spins": "opposed", "J_meV": -0.55}, {"pair": "Rh–Rh", "distance_Å": 7.89, "neighbours": 2, "spins": "parallel", "J_meV": 0.0}, {"pair": "Rh–Rh", "distance_Å": 8.09, "neighbours": 4, "spins": "parallel", "J_meV": 0.0}]}, "ground_state": {"method": "r²SCAN", "program": "dft", "energy_above_hull_meV_per_atom": 7, "magnetic_order": "antiferromagnetic"}, "notes_on_the_results": {"notes": ["They are fitted to E = −Σ J e·e over pairs of unit vectors, so a positive J favours parallel spins. There are 6 couplings, out to 8.1 Å, which take in those of longer bonds. The fit misses the energies by 0.00 meV per spin, where those energies span 1.4 meV per spin.", "All of one atom's couplings add up to: Rh +1.22 meV. In such a sum each counts as positive where it favours this order. In the model, parallel spins lie 1.1 meV per spin above this order, with the structure held.", "Cooled in UppASD, the model ends in a spiral or canted state, under 0.01 meV per spin below this order. That gain is 0.3% of the cooled state's energy. In that state the Rh–Rh pairs at 5.63 Å that are opposed in this order have a mean cosine of 0.00, and the Rh–Rh pairs at 5.63 Å that are parallel in this order have a mean cosine of 0.00.", "In a classical Monte Carlo (UppASD) the cooled state orders at 1.6 K, against 4.7 K in mean field. That state isn't the collinear order that was calculated, but is nearly level with it and has no net moment either, so its temperatures are taken for the crystal's. In one direction its order has next to no stiffness, since its layers or chains are hardly coupled or since couplings cancel, and a lone layer or chain of such spins never quite orders. So the Monte Carlo's figure is only an estimate: the temperature at which the order spreads across the finite sample that was simulated, or across one of its layers. Whether and where the real crystal orders would depend on its anisotropy and on quantum fluctuations, which are left out.", "The remaining notes are on the crystal's structure and ground state.", "The crystal's relaxation moved far from the starting structure.", "The crystal lies 7 meV per atom above another structure of this formula, one from the Materials Project in space group R-3.", "Without a U, the gap in r²SCAN of a compound with moments on an open d shell can be several times too narrow.", "The ground state leaves out spin–orbit coupling, which is strong on Rh, and can change or remove the moments, and with them the order and any gap."]}, "run_times": {"this_property": ["r²SCAN single point, 18 runs (spin-polarised): from 7 s (16 atoms, 72 k-points) to 25 s (32 atoms, 40 k-points) on 16 vCPUs, summing to 4.2 min.", "UppASD, classical Heisenberg Monte Carlo temperature scan with the model's ground state (2 spins and 18 couplings per cell, supercells of some thousands of spins): 32 s on 16 vCPUs (AMD EPYC).", "Together these used 75 vCPU-minutes."]}}